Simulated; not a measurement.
{"fragment": "CH3CH2C(O)CCCHCHCH", "formula": "C8H8O", "face": "Mo(321)", "about": "Part of a network of reactions for the thermal atomic layer deposition of Mo on itself. The slab was cut from the crystal at rev-vdW-DF2's lattice (a = 3.149 Å), and is 8.2 Å thick, with its lowest 45% of atoms held. It has narrow (110) terraces, between close-packed steps. In rev-vdW-DF2's tests of this slab with Cl, CO and an adatom, a finer k-mesh than the energies' moved an energy of adsorption by up to 0.02 eV (0.9%), a wider cell (where the site was the same) by 0.010 eV (0.5%), and more held layers by 0.007 eV (0.4%), where the percentages are of those energies' mean size.", "method": "Plane-wave PAW DFT. rev-vdW-DF2 made the structures and vibrations, from starts that learned potentials proposed, and r²SCAN+rVV10, optB88-vdW and RPBE are single points on those structures. optB88-vdW is close kin to rev-vdW-DF2, so their agreement shows little, and RPBE has no dispersion, so it binds large fragments too weakly. A star marks what is adsorbed. Each fragment is alone in its cell on a clean face, where a film that grows is crowded and rough. Energies are electronic, with no zero-point energy unless they say so. The slab is Mo66, with its lowest 30 atoms held, in a cell of 1.11 nm² by 27.5 Å, with a dipole correction. Its k-mesh is 2×2 shifted for structures and 3×3 for energies, which are extrapolated from a Gaussian smearing of 0.2 eV. Each energy had a search for lower electronic states. rev-vdW-DF2's also tested for a magnet, and the other methods have spin only where it found one. Free molecules and solids were relaxed in rev-vdW-DF2 too, in cells and meshes of their own, and each method has one cutoff for them and the slab. Atoms count as bonded within 1.22 times the sum of their covalent radii plus 0.1 Å, and hollows of different stacking aren't told apart. Wavenumbers are with the slab held still, so by the reduced mass the stretch of a bond to one of its atoms is too low, by up to about half where that atom is much the lighter.", "search": "The learned potential PET-MAD relaxed 112 starts, which were made by docking it at random sites. It then tried 96 changes to the lowest. Another learned potential relaxed 144 more starts. DFT relaxed 5 of the proposed structures.", "known_errors": ["Against 9 binding energies of H, O and small molecules on Ru, Rh and Ir, derived from measurements, the mean absolute error was 0.33 eV (29% of the mean size) in rev-vdW-DF2, 0.49 (43%) in r²SCAN+rVV10, 0.33 (29%) in optB88-vdW and 0.29 (25%) in RPBE. In rev-vdW-DF2, all of them were too strong. RPBE's error is mostly that of NH₃ and two alkanes, which it binds too weakly or not at all. In rev-vdW-DF2, 7 differences between them of over 0.2 eV (0.61 on average) were 25% off, and 100% had the right sign. So rev-vdW-DF2 missed our pass mark (0.2 eV and 25%, with differences under 50% off and 85% right in sign). Trends between faces are barely tested. No measured case had a halogen, a precursor or a large ligand, or was on Mo or a compound.", "A random 75 early fragments were searched again, about three times as hard and from another seed. In rev-vdW-DF2 that found a state over 0.1 eV lower (3% of a mean formation energy) in 6 of them, by at most 0.8 eV. The larger ones among them had had about 50 to 65 starts on PET-MAD, where later ones have 112."], "first_starts_that_became_something_else_on_PET-MAD": {"cyclo[C(C(CH2CH3)(O))CCHCHCH]*": 2, "CH3CH2CCCCHCHCH* + O*": 1, "CH3CH2C(O)CCCHCCH* + H*": 1, "CH3CH2CCCCHCCH* + H* + O*": 1}, "formation_energy_eV": {"reaction": "8 CH4(g) + H2O(g) → CH3CH2C(O)CCCHCHCH* + 13 H2(g)", "rev-vdW-DF2": 4.79, "r²SCAN+rVV10": 5.53, "optB88-vdW": 4.96, "RPBE": 8.04, "range": "3.25 eV, 56% of their mean size (0.74 eV without RPBE)", "signs": "agree"}, "in_rev-vdW-DF2": {"bonded": "C to 3 Mo (×2); H to 1 Mo; C to 2 Mo; C to 1 Mo (×2); C to 4 Mo; O to 2 Mo", "bonds_to_the_slab_Å": {"C1–Mo(s)": [2.17, 2.23, 2.28], "H2–Mo(s)": [1.98], "C3–Mo(s)": [2.61, 2.67], "C5–Mo(s)": [2.21], "C7–Mo(s)": [2.19, 2.22, 2.35], "C8–Mo(s)": [2.31, 2.31, 2.42, 2.65], "C9–Mo(s)": [2.26], "O10–Mo(s)": [2.09, 2.22]}, "own_bonds_Å": {"C1–H2": 1.16, "C1–C3": 1.47, "C3–C5": 1.45, "C5–C7": 1.45, "C7–C8": 1.47, "C8–C9": 1.44, "C9–O10": 1.38, "C9–C11": 1.5, "C11–C14": 1.53}, "bader_charge_e": -2.66, "bader_charges_e": {"C1": -0.68, "C3": -0.18, "C5": -0.16, "C7": -0.58, "C8": -0.46, "C9": 0.39, "O10": -1.11, "C11": 0.07, "C14": 0.03}, "work_function_eV": {"clean": 4.45, "with_it": 4.05}, "d_band_centre_of_the_bonded_atoms_when_clean_eV": -0.19, "largest_move_of_a_slab_atom_Å": 0.2, "wavenumbers_cm-1": "47 76 133 151 175 208 239 256 268 317 326 373 384 395 434 487 493 561 600 657 681 722 739 772 837 882 958 976 1037 1041 1127 1140 1191 1224 1251 1269 1314 1337 1357 1358 1411 1437 1450 2366 2894 2897 2922 2992 3000 3014 3028", "poses_and_their_eV_above_it_on_the_structures_mesh": [["C to 3 Mo (×2); H to 1 Mo; C to 2 Mo; C to 1 Mo (×2); C to 4 Mo; O to 2 Mo", 0.0], ["C to 3 Mo (×3); H to 1 Mo; C to 1 Mo; C to 2 Mo (×2); O to 2 Mo", 0.24], ["C to 3 Mo (×3); H to 1 Mo; C to 1 Mo; C to 2 Mo (×2); O to 2 Mo", 0.26], ["C to 3 Mo (×3); H to 1 Mo; C to 1 Mo; C to 2 Mo (×2); O to 2 Mo", 0.45], ["C to 3 Mo (×2); H to 1 Mo; C to 1 Mo (×3); C to 4 Mo; O to 2 Mo", 0.55]], "structure_Å": "C1 0.00 0.00 0.80; H2 -0.83 0.50 1.43; C3 1.17 0.84 1.07; H4 0.97 1.77 1.64; C5 2.50 0.30 1.29; H6 3.07 0.64 2.17; C7 2.97 -0.77 0.44; C8 3.58 -2.10 0.53; C9 3.34 -2.97 1.65; O10 3.62 -4.31 1.54; C11 2.93 -2.54 3.04; H12 3.84 -2.49 3.66; H13 2.54 -1.51 2.98; C14 1.90 -3.46 3.69; H15 2.28 -4.48 3.79; H16 0.97 -3.50 3.10; H17 1.64 -3.09 4.70; Mo(s) 0.14 0.64 -1.38; Mo(s) -2.09 -0.15 0.04; Mo(s) 0.07 -2.03 0.03; Mo(s) 3.11 1.17 -0.65; Mo(s) 2.09 -1.28 -1.51; Mo(s) 5.04 -0.77 -0.67; Mo(s) 4.13 -3.11 -1.47; Mo(s) 2.01 -3.88 0.07; Mo(s) 4.15 -5.70 0.08"}, "run_times": ["a search for a fragment's poses with the learned potential PET-MAD (83 atoms): 545 s on 16 vCPUs (AMD EPYC).", "relaxations with a learned potential, and not DFT (83 atoms): 27 s on one shared H100.", "rev-vdW-DF2 relaxation of a slab, 6 runs (66 to 83 atoms): 29 to 699 s each on 16 vCPUs (AMD EPYC, Intel Xeon).", "rev-vdW-DF2 single point on a slab, with a search for lower electronic states, 3 runs (66 to 83 atoms): 27 to 1,104 s each on 16 vCPUs (AMD EPYC, Intel Xeon).", "r²SCAN+rVV10 single point on a slab, with a search for lower electronic states, 2 runs (66 to 83 atoms): 185 to 405 s each on 16 vCPUs (AMD EPYC, Intel Xeon).", "optB88-vdW single point on a slab, with a search for lower electronic states, 2 runs (66 to 83 atoms): 40 to 61 s each on 16 vCPUs (AMD EPYC).", "RPBE single point on a slab, with a search for lower electronic states, 2 runs (66 to 83 atoms): 35 to 52 s each on 16 vCPUs (AMD EPYC).", "rev-vdW-DF2 force constants of an adsorbate by finite differences in the DFT code, 3 runs (83 atoms): 688 to 2,021 s each on 16 vCPUs (AMD EPYC, Intel Xeon)."]}